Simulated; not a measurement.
{"formula": "BiMgTiO5", "space_group": "P2_1/c", "property": "orbital make-up of the electronic states", "method": {"name": "r²SCAN, with Löwdin's projections of the states", "program": "our DFT code", "known_error": "In our tests on 61 crystals, our DFT code and VASP agreed within 0.05 eV on a centre and 1 point on a share nine times in ten, but another choice of orbitals often changes a share by 10 to 60% of itself, and typically moves a centre by 0.1 eV, or by 0.3 for an early metal's d and 0.7 for a metal's p."}, "notes": ["Our DFT code projects the states on free atoms' orbitals, made orthogonal by Löwdin's method, and our own script averages over energy, so counts and shares are approximate.", "A shell's centre is the mean energy of the middle 80% of its filled states, over all its element's atoms, and its marks are the means around their 10% and 90% points. Its count includes its share of the bonds, so a formally empty shell has one too.", "What a shell has below the lowest energy that is counted, as in the 2s bands of N, O and F, is left out, so its count can be short.", "Energies are from the Fermi level, and states are counted down to −12 eV, or −17 for Bi 6s. A shell may have gaps between its marks, so its centre is a mean and needn't be a level. Weight in a distant band can pull a mark far out, and the centre too.", "Densities of states are of both spins, and are converged to about 5%, except beside narrow peaks and in dips. Those at the Fermi level are averaged over about 0.1 eV, so beside a steep edge they take in its tail.", "The rest of the states lies in shells that aren't named, such as most elements' outer s, or in no orbital, as between the atoms. Most metals' empty p shells aren't projected on, so their neighbours' counts and shares take in part of that weight.", "These states are calculated without spin–orbit coupling, which would split Bi 6p."], "caution": "The crystal's structure or ground state is in some doubt; see the notes after the results.", "values": {"filled_shells": {"Bi 6s": {"electrons_per_atom": 1.5, "centre_eV": -8.69, "lower_mark_eV": -10.1, "upper_mark_eV": -0.6}, "Bi 6p": {"electrons_per_atom": 1.2, "centre_eV": -4.61, "lower_mark_eV": -5.5, "upper_mark_eV": -2.8}, "Ti 3d": {"electrons_per_atom": 2.0, "centre_eV": -3.53, "lower_mark_eV": -5.1, "upper_mark_eV": -1.7}, "O 2p": {"electrons_per_atom": 5.0, "centre_eV": -3.03, "lower_mark_eV": -5.0, "upper_mark_eV": -1.7}}, "states_at_the_fermi_level_per_eV_per_atom": 0.17, "mean_states_per_eV_per_atom_in_ranges_from_the_fermi_level": {"−1.5 to 0 eV": 0.1, "−0.3 to 0 eV": 0.32, "0 to 0.3 eV": 0.18, "0 to 1.5 eV": 0.083}, "shares_at_the_fermi_level_percent": {"O 2p": 61, "Bi 6s": 22, "Ti 3d": 10, "Bi 6p": 2, "the rest": 4}, "states_at_the_fermi_level_per_eV_per_atom_of_its_element": {"Bi 6s": 0.3, "Bi 6p": 0.027, "Ti 3d": 0.14, "O 2p": 0.16}}, "structure": {"cell": {"a": 5.288, "b": 10.738, "c": 8.336, "beta": 110.7}, "sites": [["Bi", "4e", 0.0457, 0.1053, 0.1598], ["Mg", "4e", 0.4621, 0.0902, 0.8339], ["Ti", "4e", 0.144, 0.6202, 0.952], ["O", "4e", 0.1555, 0.541, 0.1557], ["O", "4e", 0.182, 0.1986, 0.6724], ["O", "4e", 0.2459, 0.0347, 0.9918], ["O", "4e", 0.3015, 0.7272, 0.5143], ["O", "4e", 0.3129, 0.5468, 0.8188]], "relaxed_in": "r²SCAN", "starting_structure": "a calculated one from the Materials Project"}, "ground_state": {"method": "r²SCAN", "program": "our DFT code", "energy_above_hull_meV_per_atom": 129, "magnetic_order": "none"}, "notes_on_the_results": {"notes": ["Within 1.5 eV of the Fermi level the density of states, per eV and atom and averaged over about 0.1 eV, is highest (0.76) at the lower end of that range. Within 1.5 eV of the Fermi level it is lowest (0.000) at the upper end of that range.", "The remaining notes are on the crystal's structure and ground state.", "Learned potentials relaxed some other structures of this formula and put them higher, and DFT didn't calculate them, so one may still be lower.", "The ground state's Fermi level lies about 0.6 eV above a gap of about 0.8 eV, with 4 electrons between them for every 32 atoms, and about 0.6 eV below a gap of about 2.8 eV, with 4 holes between them for every 32 atoms."]}, "run_times": {"this_property": ["Our DFT code, r²SCAN single point with density of states (32 atoms, 140 k-points, 702-point k-mesh for the density of states): 2.4 min on 16 vCPUs (AMD EPYC)."]}}